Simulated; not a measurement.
{"formula": "MnAlF5", "space_group": "Cmcm", "property": "effective masses", "method": {"name": "r²SCAN+U without spin–orbit coupling or phonons, as the bare bands' conductivity masses, averaged over each edge's carriers at 300 K", "program": "The DFT code and BoltzTraP2 26.3.1"}, "notes": ["A carrier's mass is the harmonic mean over directions.", "The distance to the next band is the least at one k-point, among the states within 0.1 eV of the edge.", "The masses are averaged over magnetic domains.", "The moments are held in their order, which a real crystal may have lost at 300 K. Another order, even of nearly the same energy, can halve or double a heavy mass.", "Values are capped at 50 mₑ. A heavier mass is only rough, and the interpolation's noise can make it far too light.", "These masses can depend strongly on the U, and with the same U two codes differed by a quarter in one of our tests. Real carriers in such a crystal may hop as small polarons, which are left out.", "The remaining notes are on the crystal's structure and ground state.", "In our tests on five chlorides and bromides, the gap in r²SCAN with a U was up to 1.5 eV too narrow. We have tested no fluoride, whose gap may be several eV too narrow.", "r²SCAN+U can choose the wrong magnetic order, or give one to a crystal that really has none."], "caution": "Some of these results are doubtful; see the notes after them.", "values": {"electron_mass_mₑ": 0.65, "electron_masses_by_direction_mₑ": {"along a": 0.61, "along c": 0.67, "along b": 0.69}, "electron_density_of_states_mass_mₑ": 0.64, "effective_density_of_conduction_states_at_300_K_per_cm3": 1.3e+19, "distance_to_the_next_conduction_band_of_its_spin_eV": 0.65, "hole_mass_mₑ": 26, "hole_masses_by_direction_mₑ": {"along b": 12, "along a": "over 50", "along c": "over 50"}, "hole_density_of_states_mass_mₑ": 24, "effective_density_of_valence_states_at_300_K_per_cm3": 3e+21, "distance_to_the_next_valence_band_of_its_spin_eV": 0.0}, "structure": {"cell": {"a": 3.59, "b": 9.897, "c": 9.518}, "sites": [["Mn", "4a", 0, 0, 0], ["Al", "4c", 0, 0.2953, 0.25], ["F", "4c", 0, 0.8079, 0.25], ["F", "8f", 0, 0.1713, 0.1165], ["F", "8f", 0, 0.428, 0.1154]], "relaxed_in": "r²SCAN+U (U = 1.7 eV on Mn)", "starting_structure": "a measured one from the Crystallography Open Database"}, "ground_state": {"method": "r²SCAN+U", "program": "dft", "energy_above_hull_meV_per_atom": 12, "magnetic_order": "antiferromagnetic"}, "notes_on_the_results": {"notes": ["Holes: 11.5 mₑ along b, 53 along a and 120 along c, with a harmonic mean of 26.2. Their density-of-states mass, with all bands and valleys, is 24.3 mₑ. At the edge's own wavevector, the next band of its spin lies 0.02 eV lower. Among the states within 0.1 eV of the edge, that vertical distance falls to zero.", "The magnetic cell is twice as large as the crystal's primitive cell. That folds the bands, so the next band can be the same one, brought from another wavevector."], "on_the_method": {"known_error": "We have no test on magnets or on bands as narrow as its holes', whose masses depend strongly on the functional and the U, and whose real carriers often hop as small polarons."}}, "run_times": {"this_property": ["r²SCAN+U single point with band energies, 6 runs (28 atoms, 144 k-points, spin-polarised): from 21 s (bands at 56 k-points) to 5.0 min (bands at 320 k-points) on 16 vCPUs, summing to 12 min.", "BoltzTraP2, band interpolation and Boltzmann transport (28 atoms, 6 bands, 266 irreducible k-points): 4 s on 4 vCPUs (AMD EPYC).", "Together these used 3.1 vCPU-hours."]}}